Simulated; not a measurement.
{"formula": "Cs3Ce2ScTe6", "space_group": "C2/m", "property": "orbital make-up of the electronic states", "method": {"name": "r²SCAN+rVV10, with Löwdin's projections of the states", "program": "our DFT code", "known_error": "In our tests on 61 crystals, our DFT code and VASP agreed within 0.05 eV on a centre and 1 point on a share nine times in ten, but another choice of orbitals often changes a share by 10 to 60% of itself, and typically moves a centre by 0.1 eV, or by 0.3 for an early metal's d and 0.7 for a metal's p."}, "notes": ["Our DFT code projects the states on free atoms' orbitals, made orthogonal by Löwdin's method, and our own script averages over energy, so counts and shares are approximate.", "A shell's centre is the mean energy of the middle 80% of its filled states, over all its element's atoms, and its marks are the means around their 10% and 90% points. Its count includes its share of the bonds, so a formally empty shell has one too.", "Energies are from the valence-band top, and states are counted down to −12 eV, or −17 for Cs 5p, Ce 5d, Sc 3d, Te 5s and Te 5p. A shell may have gaps between its marks, so its centre is a mean and needn't be a level. Weight in a distant band can pull a mark far out, and the centre too.", "The shares of the highest filled and the lowest empty state are means over any states that are degenerate with them. Those within 0.3 eV can differ, since a flatter band nearby can outweigh that state.", "The rest of the states lies in shells that aren't named, such as most elements' outer s, or in no orbital, as between the atoms. Most metals' empty p shells aren't projected on, so their neighbours' counts and shares take in part of that weight.", "The empty d shell of Cs isn't projected on, so the other atoms' shares take in part of that weight.", "The d shells of Ce and Sc are wide enough to take in part of the neighbours' states, so their weight in the filled states can be too high.", "These states are calculated without spin–orbit coupling, which would split Ce 4f, Cs 5p and Te 5p.", "The remaining notes are on the crystal's structure and ground state.", "r²SCAN leaves the 4f electron of trivalent Ce at the Fermi level, which can make an insulator a metal. A partly filled 4f shell has several states in r²SCAN, and a calculation can end in one that is up to 0.1 eV per atom above the lowest.", "r²SCAN+rVV10 can choose the wrong magnetic order, or give one to a crystal that really has none."], "caution": "The crystal's structure or ground state is in some doubt; see the notes after the results.", "values": {"filled_shells": {"Cs 5p": {"electrons_per_atom": 6.0, "centre_eV": -9.28, "lower_mark_eV": -9.7, "upper_mark_eV": -9.1}, "Ce 5d": {"electrons_per_atom": 1.8, "centre_eV": null, "lower_mark_eV": null, "upper_mark_eV": -1.6}, "Ce 4f": {"electrons_per_atom": 1.2, "centre_eV": -0.16, "lower_mark_eV": -1.4, "upper_mark_eV": 0.0}, "Sc 3d": {"electrons_per_atom": 1.6, "centre_eV": -2.25, "lower_mark_eV": null, "upper_mark_eV": -1.7}, "Te 5s": {"electrons_per_atom": 1.7, "centre_eV": -10.65, "lower_mark_eV": -11.0, "upper_mark_eV": -9.7}, "Te 5p": {"electrons_per_atom": 4.8, "centre_eV": -2.12, "lower_mark_eV": -3.2, "upper_mark_eV": -1.2}}, "shares_within_0.3_eV_of_the_valence_band_top_percent": {"Ce 4f": 100}, "shares_within_0.3_eV_of_the_conduction_band_bottom_percent": {"Ce 4f": 78, "Sc 3d": 9, "Ce 5d": 6, "Te 5p": 3, "the rest": 4}, "shares_of_the_highest_filled_state_percent": {"Ce 4f": 100}, "shares_of_the_lowest_empty_state_percent": {"Ce 5d": 37, "Sc 3d": 33, "Ce 4f": 5, "Te 5p": 4, "the rest": 22}}, "structure": {"cell": {"a": 7.915, "b": 13.703, "c": 9.215, "beta": 106.66}, "sites": [["Cs", "2a", 0, 0, 0], ["Cs", "4g", 0, 0.3262, 0], ["Ce", "4h", 0, 0.1659, 0.5], ["Sc", "2d", 0, 0.5, 0.5], ["Te", "4i", 0.2515, 0, 0.6939], ["Te", "8j", 0.22, 0.3433, 0.6902]], "relaxed_in": "r²SCAN+rVV10", "starting_structure": "a calculated one from the Alexandria database"}, "ground_state": {"method": "r²SCAN+rVV10", "program": "our DFT code", "energy_above_hull_meV_per_atom": 15, "magnetic_order": "antiferromagnetic"}, "notes_on_the_results": {"notes": ["Part of Ce 5d lies far down, among the s bands, which pull its lower mark down to −9.4 eV, and can pull its centre too, which comes out at −2.90 eV, so neither is given as a value.", "Part of Sc 3d lies far down, among the s bands, which pull its lower mark down to −6.1 eV, so that isn't given as a value.", "The highest energy at which Cs 5p holds most of the states is −8.90 eV, and the next band begins 5.15 eV above that.", "The remaining notes are on the crystal's structure and ground state.", "Beside the open 4f shell of trivalent Ce, the gap in r²SCAN+rVV10 usually opens at the 4f levels, and one of this size was typically a third of HSE06's in our tests."]}, "run_times": {"this_property": ["Our DFT code, r²SCAN+rVV10 single point with density of states (12 atoms, 100 k-points, 567-point k-mesh for the density of states, spin-polarised): 5.9 min on 16 vCPUs (Intel Xeon)."]}}